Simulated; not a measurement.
{"formula": "Tl2Ba4Cu2HgO10", "space_group": "I4/mmm", "property": "magnetic ground state among collinear orders", "method": {"name": "r²SCAN+U (U = 3 eV on Cu)", "program": "dft", "known_error": "It can choose the wrong order, or give one to a crystal that really has none, and on three antiferromagnets of divalent Cu in our tests, r²SCAN with a U made the strongest coupling 1.3 to 1.9 times the measured one. Its competing phases and elements may have used one too. Put on one zero, their energies agreed within 0.13 meV per atom in nine of ten, but about one magnetic run in fifty ended in another state."}, "notes": ["The moments are spins alone, and a site's is that within a sphere whose radius is about 0.4 of its atom's shortest bond.", "The values with spin–orbit coupling rest on a further run, with no atom moved and the spins started along c. All the others leave it out.", "In our tests on ten oxides and oxychlorides of divalent Cu, the gap in r²SCAN with a U missed measured ones by 0.4 eV on average, and was from 1.0 too narrow to 0.4 too wide.", "Where Cu is beyond divalent, the gap and the moments can be false: r²SCAN with a U gave both to LaCuO₃, whose films are paramagnetic metals (Wang et al., arXiv:2504.07369, 2025)."], "caution": "Some of these results are doubtful; see the notes after them.", "structure": {"cell": {"a": 3.888, "c": 42.727}, "sites": [["Tl", "4e", 0, 0, 0.2237], ["Ba", "4e", 0, 0, 0.3433], ["Ba", "4e", 0, 0, 0.4315], ["Cu", "4e", 0, 0, 0.1126], ["Hg", "2a", 0, 0, 0], ["O", "4e", 0, 0, 0.0462], ["O", "4e", 0, 0, 0.1773], ["O", "4e", 0, 0, 0.2712], ["O", "8g", 0, 0.5, 0.1125]], "relaxed_in": "r²SCAN+U (U = 3 eV on Cu)", "starting_structure": "a calculated one from the Materials Project"}, "values": {"magnetic_order": "antiferromagnetic", "kind_of_order_is_decided_in_this_method": true, "net_moment_μB_per_formula_unit": 0.0, "site_moments_μB": {"Cu": [0.56, -0.56]}, "with_spin_orbit": {"sizes_of_spin_moments_μB": {"Cu": 0.56}}, "without_it_on_the_same_k_points": {"sizes_of_spin_moments_μB": {"Cu": 0.56}}, "list_of_orders": [{"order": "the ground state's order (spins opposed in all of the Cu–Cu pairs at 3.88 Å, all at 9.66 Å and half at 12.06 Å)", "energy_meV_per_magnetic_atom": -154}, {"order": "spins opposed in all of the Cu–Cu pairs at 3.88 Å, none at 9.66 Å and half at 12.06 Å", "energy_meV_per_magnetic_atom": -154}, {"order": "spins opposed in half of the Cu–Cu pairs at 3.88 Å, all at 9.66 Å and half at 12.06 Å", "energy_meV_per_magnetic_atom": -45}, {"order": "spins opposed in half of the Cu–Cu pairs at 3.88 Å, none at 9.66 Å and half at 12.06 Å", "energy_meV_per_magnetic_atom": -45}, {"order": "parallel spins (0.4 μB on Cu)", "energy_meV_per_magnetic_atom": 0}]}, "ground_state": {"method": "r²SCAN+U", "program": "dft", "energy_above_hull_meV_per_atom": 1}, "notes_on_the_results": {"notes": ["By their coarse meshes of k-points, the list's energies can be several meV off.", "Spins are opposed in all of the Cu–Cu pairs at 3.89 Å and in none at 5.50 Å. The pairs that O bridges at over 140° are Cu–O–Cu at 3.89 Å (180°), all opposed.", "This is the lowest state found from nine collinear starts. The list's distances and energies, per Cu, are from rougher runs with fewer k-points, on the structure relaxed from parallel spins. With the two compared states relaxed and with the full k-points, this state lies 158 meV per Cu below parallel spins. The list leaves out further states, from −0.1 up. In the list, the states at −45 and 0 are metals.", "The electrons with a U may settle in several states, and this is the lowest that a search found in this cell."]}}